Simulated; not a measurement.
{"formula": "C17H12N2O", "space_group": "P-1", "property": "orbital make-up of the electronic states", "method": {"name": "r²SCAN+rVV10, with Löwdin's projections of the states", "program": "our DFT code", "known_error": "In our tests on 61 crystals, our DFT code and VASP agreed within 0.05 eV on a centre and 1 point on a share nine times in ten, but another choice of orbitals often changes a share by 10 to 60% of itself, and typically moves a centre by 0.1 eV, or by 0.3 for an early metal's d and 0.7 for a metal's p."}, "notes": ["Our DFT code projects the states on free atoms' orbitals, made orthogonal by Löwdin's method, and our own script averages over energy, so counts and shares are approximate.", "A shell's centre is the mean energy of the middle 80% of its filled states, over all its element's atoms, and its marks are the means around their 10% and 90% points. Its count includes its share of the bonds, so a formally empty shell has one too.", "What a shell has below the lowest energy that is counted, as in the 2s bands of N, O and F, is left out, so its count can be short.", "Energies are from the valence-band top, and states are counted down to −12 eV. A shell may have gaps between its marks, so its centre is a mean and needn't be a level. Weight in a distant band can pull a mark far out, and the centre too.", "The shares of the highest filled and the lowest empty state are means over any states that are degenerate with them. Those within 0.3 eV can differ, since a flatter band nearby can outweigh that state.", "The rest of the states lies in shells that aren't named, such as most elements' outer s, or in no orbital, as between the atoms.", "The remaining notes are on the crystal's structure and ground state.", "In a crystal of molecules, the gap in r²SCAN+rVV10 was typically 35 to 45% narrower than by G₀W₀ in our tests."], "structure": {"cell": {"a": 6.569, "b": 9.601, "c": 10.144, "alpha": 101.88, "beta": 92.54, "gamma": 94.45}, "sites": [["C", "2i", -0.0177, 0.0827, 0.1799], ["C", "2i", 0.0173, 0.1876, 0.1057], ["C", "2i", 0.1442, 0.0109, 0.2171], ["C", "2i", 0.2139, 0.2217, 0.0685], ["C", "2i", 0.2308, 0.2385, 0.6143], ["C", "2i", 0.2321, 0.3029, 0.5053], ["C", "2i", 0.2427, 0.3232, 0.7451], ["C", "2i", 0.2462, 0.3291, 0.9821], ["C", "2i", 0.2461, 0.453, 0.5213], ["C", "2i", 0.2479, 0.5048, 0.3993], ["C", "2i", 0.2572, 0.4732, 0.7644], ["C", "2i", 0.259, 0.5366, 0.6537], ["C", "2i", 0.2637, 0.6406, 0.3751], ["C", "2i", 0.2643, 0.6553, 0.2387], ["C", "2i", 0.2823, 0.7696, 0.4737], ["C", "2i", 0.3408, 0.0435, 0.18], ["C", "2i", 0.3757, 0.1492, 0.106], ["H", "2i", 0.1081, 0.7585, 0.9279], ["H", "2i", 0.1703, 0.9444, 0.7917], ["H", "2i", 0.1249, 0.4016, 0.9921], ["H", "2i", 0.1163, 0.929, 0.2749], ["H", "2i", 0.2236, 0.1233, 0.6013], ["H", "2i", 0.2233, 0.237, 0.4043], ["H", "2i", 0.2353, 0.421, 0.3083], ["H", "2i", 0.267, 0.5394, 0.8652], ["H", "2i", 0.2701, 0.6522, 0.6705], ["H", "2i", 0.395, 0.391, 1.0053], ["H", "2i", 0.4661, -0.0134, 0.2087], ["H", "2i", 0.4722, 0.8262, 0.9256], ["O", "2i", 0.2392, 0.2505, 0.844], ["N", "2i", 0.2653, 0.664, 0.1264], ["N", "2i", 0.2976, 0.8773, 0.5513]], "relaxed_in": "r²SCAN+rVV10", "starting_structure": "a measured one from the Crystallography Open Database"}, "values": {"filled_shells": {"C 2p": {"electrons_per_atom": 2.8, "centre_eV": -4.89, "lower_mark_eV": -9.7, "upper_mark_eV": -1.1}, "H 1s": {"electrons_per_atom": 0.7, "centre_eV": -5.68, "lower_mark_eV": -9.8, "upper_mark_eV": -2.7}, "O 2p": {"electrons_per_atom": 4.2, "centre_eV": -4.68, "lower_mark_eV": -8.5, "upper_mark_eV": -1.2}, "N 2p": {"electrons_per_atom": 3.5, "centre_eV": -3.58, "lower_mark_eV": -4.7, "upper_mark_eV": -2.0}}, "shares_within_0.3_eV_of_the_valence_band_top_percent": {"C 2p": 69, "O 2p": 21, "N 2p": 8, "H 1s": 2, "the rest": 1}, "shares_within_0.3_eV_of_the_conduction_band_bottom_percent": {"C 2p": 77, "N 2p": 17, "O 2p": 3, "the rest": 2}, "shares_of_the_highest_filled_state_percent": {"C 2p": 70, "O 2p": 23, "N 2p": 4, "H 1s": 2, "the rest": 1}, "shares_of_the_lowest_empty_state_percent": {"C 2p": 77, "N 2p": 17, "O 2p": 2, "the rest": 3}}, "ground_state": {"method": "r²SCAN+rVV10", "program": "our DFT code", "energy_above_hull_meV_per_atom": 268, "magnetic_order": "none"}, "notes_on_the_results": {"notes": ["The remaining notes are on the crystal's structure and ground state.", "Its volume ends 8% smaller than in the measured structure from which it began. The calculation leaves out thermal and zero-point expansion."]}, "run_times": {"this_property": ["Our DFT code, r²SCAN+rVV10 single point with density of states (64 atoms, 36 k-points, 324-point k-mesh for the density of states): 3.8 min on 16 vCPUs (Intel Xeon)."]}}